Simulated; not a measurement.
{"formula": "Ca2PdF6", "space_group": "P4_2/mnm", "property": "effective masses", "method": {"name": "r²SCAN without spin–orbit coupling or phonons, as the bare bands' conductivity masses, averaged over each edge's carriers at 300 K", "program": "The DFT code and BoltzTraP2 26.3.1"}, "notes": ["A carrier's mass is the harmonic mean over directions.", "The distance to the next band is the least at one k-point, among the states within 0.1 eV of the edge.", "The masses are averaged over magnetic domains.", "The moments are held in their order, which a real crystal may have lost at 300 K. Another order, even of nearly the same energy, can halve or double a heavy mass.", "Values are capped at 50 mₑ. A heavier mass is only rough, and the interpolation's noise can make it far too light.", "The remaining notes are on the crystal's structure and ground state.", "r²SCAN can choose the wrong magnetic order, or give one to a crystal that really has none."], "caution": "Some of these results are doubtful; see the notes after them.", "values": {"electron_mass_mₑ": "over 50", "electron_masses_by_direction_mₑ": {"in the ab plane": "over 50", "along c": "over 50"}, "electron_density_of_states_mass_mₑ": 40, "effective_density_of_conduction_states_at_300_K_per_cm3": 6.2e+21, "distance_to_the_next_conduction_band_of_its_spin_eV": 0.0, "hole_mass_mₑ": "over 50", "hole_masses_by_direction_mₑ": {"in the ab plane": "over 50", "along c": "over 50"}, "hole_density_of_states_mass_mₑ": 33, "effective_density_of_valence_states_at_300_K_per_cm3": 4.7e+21, "distance_to_the_next_valence_band_of_its_spin_eV": 0.0}, "structure": {"cell": {"a": 5.111, "c": 10.52}, "sites": [["Ca", "4e", 0, 0, 0.334], ["Pd", "2a", 0, 0, 0], ["F", "4f", 0.3013, 0.3013, 0], ["F", "8j", 0.3096, 0.3096, 0.337]], "relaxed_in": "r²SCAN", "starting_structure": "a calculated one from the Alexandria database"}, "ground_state": {"method": "r²SCAN", "program": "dft", "energy_above_hull_meV_per_atom": 69, "magnetic_order": "antiferromagnetic"}, "notes_on_the_results": {"notes": ["Electrons: 2400 mₑ in the ab plane and 3500 along c, with a harmonic mean of 2600. Their density-of-states mass, with all bands and valleys, is 39.5 mₑ. Two bands of one spin meet at the edge, to within 5 meV.", "Holes: 260 mₑ in the ab plane and 290 along c, with a harmonic mean of 270. Their density-of-states mass, with all bands and valleys, is 32.8 mₑ. Two bands of one spin meet at the edge, to within 5 meV.", "The gap of these bands, 2.47 eV, is well under HSE06's, 4.28, so their edges may be other states than the real ones, or have other shapes.", "The magnetic cell is twice as large as the crystal's primitive cell. That folds the bands, so the next band can be the same one, brought from another wavevector.", "The remaining notes are on the crystal's structure and ground state.", "Another structure of this formula, one built by analogy with a form of Ba₂PdF₆, in space group Cmce, lies 59 meV per atom below the crystal.", "Without a U, the gap in r²SCAN of a compound with moments on an open d shell can be several times too narrow."], "on_the_method": {"known_error": "We have no test on magnets or on bands as narrow as its electrons' and holes', whose masses depend strongly on the functional, and whose real carriers often hop as small polarons."}}, "run_times": {"this_property": ["r²SCAN single point with band energies, 7 runs (36 atoms, 72 k-points, spin-polarised): from 33 s (bands at 1 k-point) to 4.0 min (bands at 160 k-points) on 16 vCPUs (AMD EPYC), summing to 18 min.", "BoltzTraP2, band interpolation and Boltzmann transport (36 atoms, 28 bands, 28 irreducible k-points): 4 s on 4 vCPUs (AMD EPYC).", "Together these used 4.7 vCPU-hours."]}}